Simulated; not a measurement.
{"formula": "Li2Bi(CO3)(PO4)", "space_group": "P2_1", "property": "orbital make-up of the electronic states", "method": {"name": "r²SCAN, with Löwdin's projections of the states", "program": "our DFT code", "known_error": "In our tests on 61 crystals, our DFT code and VASP agreed within 0.05 eV on a centre and 1 point on a share nine times in ten, but another choice of orbitals often changes a share by 10 to 60% of itself, and typically moves a centre by 0.1 eV, or by 0.3 for an early metal's d and 0.7 for a metal's p."}, "notes": ["Our DFT code projects the states on free atoms' orbitals, made orthogonal by Löwdin's method, and our own script averages over energy, so counts and shares are approximate.", "A shell's centre is the mean energy of the middle 80% of its filled states, over all its element's atoms, and its marks are the means around their 10% and 90% points. Its count includes its share of the bonds, so a formally empty shell has one too.", "What a shell has below the lowest energy that is counted, as in the 2s bands of N, O and F, is left out, so its count can be short.", "Energies are from the valence-band top, and states are counted down to −12 eV, or −17 for Bi 6s. A shell may have gaps between its marks, so its centre is a mean and needn't be a level. Weight in a distant band can pull a mark far out, and the centre too.", "The shares of the highest filled and the lowest empty state are means over any states that are degenerate with them. Those within 0.3 eV can differ, since a flatter band nearby can outweigh that state.", "The rest of the states lies in shells that aren't named, such as most elements' outer s, or in no orbital, as between the atoms. Most metals' empty p shells aren't projected on, so their neighbours' counts and shares take in part of that weight.", "These states are calculated without spin–orbit coupling, which would split Bi 6p.", "The remaining notes are on the crystal's structure and ground state.", "With spin–orbit coupling a gap in r²SCAN is usually too narrow, so it needn't be nearer the real one than the gap without."], "caution": "The crystal's structure or ground state is in some doubt; see the notes after the results.", "values": {"filled_shells": {"Bi 6s": {"electrons_per_atom": 1.9, "centre_eV": -8.04, "lower_mark_eV": -10.3, "upper_mark_eV": -0.6}, "Bi 6p": {"electrons_per_atom": 1.2, "centre_eV": -4.36, "lower_mark_eV": -7.2, "upper_mark_eV": -1.8}, "C 2p": {"electrons_per_atom": 1.4, "centre_eV": -5.7, "lower_mark_eV": -6.1, "upper_mark_eV": -5.1}, "P 3p": {"electrons_per_atom": 1.1, "centre_eV": -5.2, "lower_mark_eV": -6.3, "upper_mark_eV": -3.2}, "O 2p": {"electrons_per_atom": 5.0, "centre_eV": -2.98, "lower_mark_eV": -6.6, "upper_mark_eV": -0.7}}, "shares_within_0.3_eV_of_the_valence_band_top_percent": {"O 2p": 88, "Bi 6s": 8, "Bi 6p": 1, "the rest": 2}, "shares_within_0.3_eV_of_the_conduction_band_bottom_percent": {"Bi 6p": 72, "O 2p": 13, "P 3p": 1, "C 2p": 1, "the rest": 12}, "shares_of_the_highest_filled_state_percent": {"O 2p": 83, "Bi 6s": 14, "the rest": 2}, "shares_of_the_lowest_empty_state_percent": {"Bi 6p": 69, "O 2p": 14, "P 3p": 2, "C 2p": 1, "the rest": 14}}, "structure": {"cell": {"a": 4.817, "b": 6.874, "c": 9.112, "beta": 99.96}, "sites": [["Li", "2a", 0.1384, 0, 0.07], ["Li", "2a", 0.3186, 0.7825, 0.7727], ["Bi", "2a", 0.225, 0.6431, 0.3436], ["C", "2a", 0.4039, 0.6084, 0.0516], ["P", "2a", 0.2279, 0.152, 0.3842], ["O", "2a", 0.0754, 0.3233, 0.296], ["O", "2a", 0.1527, 0.6761, 0.062], ["O", "2a", 0.1409, 0.9693, 0.2892], ["O", "2a", 0.162, 0.1355, 0.5427], ["O", "2a", 0.4415, 0.0446, 0.8287], ["O", "2a", 0.45, 0.6864, 0.5951], ["O", "2a", 0.4882, 0.6067, 0.9278]], "relaxed_in": "r²SCAN", "starting_structure": "a calculated one from the Alexandria database"}, "ground_state": {"method": "r²SCAN", "program": "our DFT code", "energy_above_hull_meV_per_atom": 41, "magnetic_order": "none"}, "notes_on_the_results": {"notes": ["The remaining notes are on the crystal's structure and ground state.", "Learned potentials relaxed some other structures of this formula and put them higher, and DFT didn't calculate them, so one may still be lower.", "Without spin–orbit coupling, a wide gap in r²SCAN of an oxide of Bi is typically within about 10% of the measured edge of absorption."]}, "run_times": {"this_property": ["Our DFT code, r²SCAN single point with density of states (24 atoms, 72 k-points, 672-point k-mesh for the density of states): 3.1 min on 16 vCPUs (Intel Xeon)."]}}